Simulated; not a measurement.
{"kind": "the pinning of a ferroelectric domain wall by a point defect", "material": "PbTiO₃", "phase": "the tetragonal perovskite (P4mm), whose non-polar parent is cubic", "condition": "a bulk crystal with a and b held at SrTiO₃'s measured lattice constant (doi:10.1007/s002690000103) and c relaxed, as in an epitaxial film", "wall": "180° wall on (100)", "defect": "a proton bound to O, with a charge of +1", "site": "at (0, 0.5, 0.5) of the non-polar parent's cell", "method": "Plane-wave PAW DFT at 0 K, with no applied field and no zero-point energy, in our DFT code, whose builds are named with the runs below. The main method is r²SCAN+rVV10, on whose forces the structures were relaxed. The periodic cell has 180 sites and two walls, and is 35 Å long. Its vectors are held at the clean cell's, midway through a step. The defect repeats every 7.8 Å along the wall, one to 65 Å², and every energy is for that area. A uniform background balances its charge, with no correction. Its images make a charged sheet, whose field can attract a wall that is more polarisable than a domain. One wall was put at 4 places, 3.9 Å apart. At each, the defect began on its own site, wherever the switching had carried that, and its diffusion wasn't searched. Deep in a domain the defect lies 11.7 Å or more from either wall. Each time DFT relaxed it, the learned potential PET-MAD then relaxed 11 shaken copies, and DFT tried the lowest other forms that it found, and those from the wall's other places, if any. A wall's stated distance leaves out any slide or lean of under a fifth of a step. At its lowest place, the host's moves and any empty site count from a clean cell whose wall lies only about there, which can shift them by 0.1 Å or more. A climbing elastic band joins each place to the next. It began on the clean wall's path, and on another too where PET-MAD found a lower one from other orders of the moving rows. The wall was held flat, so that all the rows of atoms in one plane reverse together, and PET-MAD proposed the band's steps. A wall that moves row by row meets lower barriers. The values in r²SCAN, PBEsol, LDA and HSE06 are single points on the main method's structures, which tend to agree better than separate relaxations would. In one test such points' barriers in the LDA and HSE06 changed by 15 mJ/m² with the cell's length, or about a fifth of a typical 180° wall's. Our DFT code's energies are on a shifted 3×3×1 k-mesh, where the relaxations and the images of the bands had 2×2×1, at a cutoff of 540 eV (510 in HSE06). Its search for lower electronic states was on for each of those points, which were closed shells, without spin.", "numerical_checks": "For 55 cases in AlN, GaN and ZnO, a cell of 1.5 or 2 times the area, with longer columns, changed 54 bindings by 0.012 eV on average (7% of their mean size, and 0.15 eV at most, though some under 0.04 eV rose by half or more), and one by 0.22 eV, or 46% (GaN's N vacancy with a charge of +3, which took another form in the wider cell). But the barrier through the defect, less the clean wall's, fell in 46 of the 47 that have one, on average by about 100% of its mean size, and in nine enough to change its sign. For three defects in PbTiO₃, at 2.25 times the area, those two changes were 27% and 87%. For six at HfO₂'s Pbca wall, at twice the area, they were 7% and 104%, and for a charged vacancy the second changed sign. At another of HfO₂'s (010) walls three bindings fell by 8 to 38%, most for a charged vacancy that had held the wall partway through a step. So barriers, and such bindings, hold only for the cell that is named. Other walls of fluorites, and the niobates, hadn't been compared so. In 16 cases VASP's bindings on the same structures differed by 4% on average. Three times as many shaken copies changed none of 15 defects in AlN, HfO₂ and PbTiO₃ by over 1 meV, but shakes can miss a lower form altogether. Only fluorites can have had such starts, and the method says if they did. ", "series": ["The 180° wall on (100), in PbTiO₃, a bulk crystal with a and b held at SrTiO₃'s measured lattice constant (doi:10.1007/s002690000103) and c relaxed, as in an epitaxial film, with a defect at (0, 0.5, 0.5) of the non-polar parent's cell, in a supercell of 180 sites, changing the defect"], "lab_check": "No measured barrier or binding energy was found, nor any directly measured wall energy, so those are unchecked. The check on walls' widths was missed. In the main method PbTiO₃'s 90° wall has a width 2ξ of 3.5 Å, against 10 to 15 Å imaged at room temperature (65 to 77% less), and its energy of 70 mJ/m² is 40% above an estimate from those images (both as quoted in arXiv:cond-mat/0109257). Its 180° wall on SrTiO₃'s lattice goes from −90% to +90% in 1.4 cells, against 2 to 3 (arXiv:2209.01912). BaTiO₃'s 90° wall couldn't be compared, since its unstrained tetragonal phase is unstable at 0 K. PbTiO₃'s c/a is 1.086 in the main method and 1.167 in plain r²SCAN, against 1.064 at room temperature (2 and 10% more; doi:10.1107/S2052520616005114). Fe paired with an oxygen vacancy pins walls more than Nb does, as the hardening of PZT suggests (PMC5458888).", "frame": "The wall lies in the xy plane, with the domain A above it and B below, and a step moves it upwards, so that B grows. From the non-polar parent, A's cations are shifted against its anions towards +x, and B's towards −x, and at a 90° wall both towards +z as well. A row is a line of atoms along x.", "meanings": "The binding energy is how far the lowest of the wall's places lies below the defect deep in the domain that it prefers. It's about zero or negative for a defect that repels the wall. The highest climb is the largest rise from any place to a later one as the wall passes, where steps beyond those calculated are taken to have the clean barrier.", "binding_energy_eV": {"r²SCAN+rVV10": 0.205, "r²SCAN": 0.204, "PBEsol": 0.193, "LDA": 0.168, "HSE06": 0.219}, "energy_deep_in_B_less_that_deep_in_A_eV": {"r²SCAN+rVV10": 0.002, "r²SCAN": 0.0, "PBEsol": -0.009, "LDA": -0.031, "HSE06": -0.008}, "clean_wall's_barrier_eV": {"r²SCAN+rVV10": 0.335, "r²SCAN": 0.349, "PBEsol": 0.336, "LDA": 0.379, "HSE06": 0.417}, "barrier_of_the_step_through_the_defect_upwards_and_downwards_eV": {"r²SCAN+rVV10": [0.435, 0.275], "r²SCAN": [0.448, 0.289], "PBEsol": [0.424, 0.265], "LDA": [0.458, 0.304], "HSE06": [0.529, 0.352]}, "highest_climb_to_pass_the_defect_upwards_and_downwards_eV": {"r²SCAN+rVV10": [0.542, 0.54], "r²SCAN": [0.553, 0.553], "PBEsol": [0.529, 0.538], "LDA": [0.547, 0.578], "HSE06": [0.636, 0.644]}, "agreement": "The methods agree on the sign of the defect's binding energy to the wall, and span 23% of the largest value. The methods agree on the sign of the barrier of the step through the defect, as the mean of its two directions, less the clean wall's, and span 87% of the largest value. The methods agree on the sign of the highest climb to pass the defect, in the harder direction, less the clean wall's barrier, and span 12% of the largest value.", "as_the_wall_passes": {"states": ["defect deep in A", "wall 3.9 Å below the proton's anion", "top of band 1", "wall 0.0 Å below the proton's anion", "top of band 2", "wall 3.9 Å above the proton's anion", "top of band 3", "wall 7.8 Å above the proton's anion", "defect deep in B"], "energies_eV": {"r²SCAN+rVV10": [0.0, -0.049, 0.323, -0.205, 0.229, -0.045, 0.301, -0.007, 0.002], "r²SCAN": [0.0, -0.048, 0.337, -0.205, 0.243, -0.045, 0.314, -0.006, 0.0], "PBEsol": [0.0, -0.046, 0.315, -0.202, 0.222, -0.044, 0.302, -0.007, -0.009], "LDA": [0.0, -0.047, 0.342, -0.2, 0.259, -0.046, 0.34, -0.006, -0.031], "HSE06": [0.0, -0.05, 0.408, -0.226, 0.303, -0.049, 0.38, -0.005, -0.008]}}, "in_r²SCAN+rVV10": {"clean_wall_energy_mJ_per_m2": 177, "single_domain": {"lattice_Å": {"a": 3.905, "c": 4.133}, "tensile_stress_GPa": {"a": 1.4, "c": 0.0}, "change_of_polarisation_as_the_wall_passes_by_Berry_phases_µC_per_cm2": 180.6}, "deep_in_A": {"a proton bound to O": {"distances_to_the_nearest_counter_ions_Å": [0.97, 2.36], "Bader_charge": 0.53}, "furthest_move_of_a_host_atom": "Ti, by 0.17 Å"}, "deep_in_B": {"a proton bound to O": {"distances_to_the_nearest_counter_ions_Å": [0.97, 2.21], "Bader_charge": 0.55}, "furthest_move_of_a_host_atom": "Ti, by 0.20 Å"}, "at_the_lowest_of_the_wall's_places": {"a proton bound to O": {"distances_to_the_nearest_counter_ions_Å": [0.97, 2.17], "Bader_charge": 0.56}, "furthest_move_of_a_host_atom": "Pb, by 0.39 Å"}}, "from_the_last_filled_level_to_the_first_empty_one_on_the_k-mesh_deep_in_A_deep_in_B_and_at_the_lowest_place_eV": {"r²SCAN+rVV10": [2.46, 2.46, 2.41], "HSE06": [3.35, 3.34, 3.29], "with_the_walls_and_no_defect": {"r²SCAN+rVV10": 2.45, "HSE06": 3.34}}, "structure_in_r²SCAN+rVV10": {"about": "The atoms within 3.9 Å of the defect at the lowest of the wall's places, in Å from it.", "atoms": ["H 0.000 0.000 0.000", "O -0.005 -0.969 0.003", "O 0.074 0.836 -1.997", "O -0.090 0.838 2.003", "Ti 0.160 -1.173 2.078", "Ti -0.170 -1.172 -2.078", "Pb 2.362 0.853 0.147", "Pb -2.368 0.851 -0.145", "O 0.004 2.800 0.001", "O 1.961 -1.107 1.956", "O -1.972 -1.117 -1.948", "O 2.151 -1.138 -1.973", "O -2.164 -1.132 1.984", "Ti 0.134 2.713 1.915", "Ti -0.146 2.709 -1.923", "O 0.064 -3.031 -1.865", "O -0.067 -3.031 1.882", "Pb 2.019 -3.139 0.060", "Pb -2.071 -3.126 -0.108"]}, "run_times": ["r²SCAN+rVV10 relaxation of the unit cell in our DFT code, with starts or steps proposed by the learned potential PET-MAD, and its Berry phases, 2 runs (5 atoms): 31 to 37 s each on 8 vCPUs (AMD EPYC).", "r²SCAN+rVV10 relaxations and elastic bands of a clean wall in our DFT code, with starts or steps proposed by the learned potential PET-MAD (45 atoms): 1,074 s on 8 vCPUs (AMD EPYC).", "r²SCAN+rVV10 single points in our DFT code, with a search for lower electronic states (45 atoms): 263 s on 8 vCPUs (AMD EPYC).", "r²SCAN+rVV10 relaxations and elastic bands of the clean wall in the defect's cell, in our DFT code, with starts or steps proposed by the learned potential PET-MAD (180 atoms): 1,959 s on 16 vCPUs (AMD EPYC).", "r²SCAN+rVV10 relaxations of the defect with the wall at one place, in our DFT code, with starts or steps proposed by the learned potential PET-MAD, 6 runs (181 atoms): 613 to 993 s each on 16 vCPUs (AMD EPYC).", "r²SCAN+rVV10 relaxations in our DFT code, where the defect's forms at the wall's places differed, from each other's (181 atoms): 3,097 s on 16 vCPUs (AMD EPYC).", "r²SCAN+rVV10 elastic bands of one step of the wall, in our DFT code, with starts or steps proposed by the learned potential PET-MAD, 3 runs (181 atoms): 1,773 to 3,570 s each on 16 vCPUs (AMD EPYC).", "r²SCAN+rVV10 elastic band in our DFT code, repeated with more images, with starts or steps proposed by the learned potential PET-MAD (181 atoms): 3,376 s on 16 vCPUs (AMD EPYC).", "r²SCAN+rVV10 single points in our DFT code, with a search for lower electronic states, 2 runs (180 to 181 atoms): 2,057 to 3,591 s each on 16 vCPUs (AMD EPYC, AMD EPYC 9755).", "r²SCAN single points in our DFT code, with a search for lower electronic states, 2 runs (180 to 181 atoms): 1,977 to 3,717 s each on 16 vCPUs (AMD EPYC, Intel Xeon 6975P-C).", "PBEsol single points in our DFT code, with a search for lower electronic states, 2 runs (180 to 181 atoms): 1,113 to 1,201 s each on 16 vCPUs (Intel Xeon, Intel Xeon 6975P-C).", "LDA single points in our DFT code, with a search for lower electronic states, 2 runs (180 to 181 atoms): 327 to 1,167 s each on 16 vCPUs (AMD EPYC, AMD EPYC 9755).", "HSE06 single points in our DFT code, with a search for lower electronic states, 2 runs (180 to 181 atoms): 246 to 429 s each on one H100."]}